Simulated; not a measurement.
{"formula": "CdMoTeO6", "space_group": "P-42_1m", "property": "a U for most anions' p and metals' d shells, and the gap", "method": {"name": "ACBN0, starting from the crystal as relaxed in r²SCAN+rVV10", "program": "Octopus 16.4; Quantum ESPRESSO 7.5", "run_in": "PBEsol+U by ACBN0", "as_run": ["Octopus calculated a U, less its J, for each shell below, from its own orbitals and occupations by ACBN0, self-consistently in PBEsol, without spin or spin–orbit coupling and with no atom moved."], "by_quantity": ["band gap: PBEsol with ACBN0's U's"], "in_general": "ACBN0 gives most anions' p shells and most metals' filled or filling d shells a U, from their Hartree–Fock energy, self-consistently in PBEsol without spin–orbit coupling. Its orbitals aren't orthogonalised, which can change gaps by 1 eV. A magnet starts from its ground state's order, and its orbitals' states aren't searched. On 67 crystals, four magnetic, our tests missed measured gaps by 0.5 eV on average, and by up to 2.4. Octopus calculates the U's and the bands, and Quantum ESPRESSO checks the gap with the same U's. Our own scripts read the gaps from them."}, "notes": ["Octopus calculated a U, less its J, for each shell below, from its own orbitals and occupations by ACBN0, self-consistently in PBEsol, without spin or spin–orbit coupling and with no atom moved.", "The band edges were sought on the k-mesh, and at the ground state's own edges and nearest valleys."], "structure": {"cell": {"a": 5.261, "c": 8.991}, "sites": [["Cd", "2a", 0, 0, 0], ["Mo", "2c", 0, 0.5, 0.3155], ["Te", "2c", 0, 0.5, 0.7383], ["O", "4e", 0.1821, 0.6821, 0.4321], ["O", "4e", 0.2823, 0.7823, 0.7869], ["O", "4e", 0.306, 0.806, 0.1258]], "relaxed_in": "r²SCAN+rVV10", "starting_structure": "a measured one from the Crystallography Open Database"}, "values": {"band_gap_by_ACBN0_in_eV": 3.31, "mean_U_of_the_most_electronegative_anion's_p_shell_by_ACBN0_in_eV": 6.6}, "notes_on_the_results": {"notes": ["Hubbard U: Cd 4d 8.08, Mo 4d 0.41, O1 2p 7.19, O2 2p 6.58, O3 2p 6.03 and Te 5p 0.14 eV. No other shell gets one. A state counts towards a U by its share on that shell, so the U is smaller, often by half, where the shell's band mixes with another.", "Band gap: those U's give 3.31 eV (Quantum ESPRESSO, which checks it, gives 3.32 eV). It is indirect, and the least direct one is 3.43 eV. In plain PBEsol, on the same structure, the gap is 3.09 eV."]}, "run_times": {"this_calculation": ["Octopus, PBEsol ACBN0 self-consistent DFT+U ground state with a second run without U (18 atoms, 32 k-points, 32×32×54 real-space grid): 74 min on 16 vCPUs (AMD EPYC)."]}}